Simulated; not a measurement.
{"formula": "Sc(TeO3)F", "space_group": "Pnna", "property": "point defect", "of": {"defect": "Te on Sc's site", "site_is_one_of": [["Sc", "4c", 0.25, 0, 0.1776], ["Sc", "4d", 0.072, 0.25, 0.25]]}, "method": {"name": "DD-RSH-CAM supercell at one k-point, with the atoms held where r²SCAN left them after a search in PBEsol, and corrected for its size", "program": "VASP 6.6.1, with our DFT code for the band gap and the permittivities, and pydefect 0.10.1 for the correction"}, "notes": ["Only the nearest neighbours are listed, so longer bonds may be left out.", "In our tests on nine oxides of Zn, Cd or main-group metals, DD-RSH-CAM's gap was always wider than the measured one, by 0.7 eV on average. So this gap may be too wide, and levels may lie nearer one edge or both than is given.", "The remaining notes are on the crystal's structure and ground state.", "The gap in r²SCAN is typically 20 to 30% too narrow, by our tests."], "caution": "Some of these results are doubtful; see the notes after them.", "structure": {"cell": {"a": 5.796, "b": 22.125, "c": 5.538}, "sites": [["Sc", "4c", 0.25, 0, 0.1776], ["Sc", "4d", 0.072, 0.25, 0.25], ["Te", "8e", 0.2067, 0.6076, 0.8046], ["O", "8e", 0.0455, 0.1606, 0.3508], ["O", "8e", 0.0561, 0.5505, 0.5948], ["O", "8e", 0.1367, 0.5608, 0.0749], ["F", "8e", 0.1849, 0.7315, 0.5019]], "relaxed_in": "r²SCAN", "starting_structure": "a measured one from the Crystallography Open Database"}, "values": {"host_band_gap_eV": 5.94, "stable_charges": [1, -1], "transition_levels": [{"charges": "+1/-1", "above_valence_band_eV": 3.66, "below_conduction_band_eV": 2.27}]}, "ground_state": {"method": "r²SCAN", "program": "our DFT code", "energy_above_hull_meV_per_atom": 0, "magnetic_order": "none"}, "notes_on_the_results": {"notes": ["Charges from +3 to −1 were calculated, in a supercell of 192 atoms whose images lie 11.6 Å apart. There, at one mean-value k-point, away from Γ, VASP relaxed 20 defect structures with PBEsol, and then, with r²SCAN, the best at each charge that the defect held. A relaxation stops, often at its first step in the second functional, once it is predicted to gain under 4 meV more in the first or 8 meV in the second, and that gain is counted. One that runs out of steps may have up to 50 meV left. The size correction (after Kumagai and Oba) uses a static permittivity taken as 11.1 to 14.3 by axis. In our DFT code's perturbation theory with r²SCAN a polar vibration is too near zero in frequency to fix the permittivity, and that vibration is taken as real and very soft.", "VASP then ran DD-RSH-CAM on three of the defect's structures and on the perfect cell, with the atoms held. Those are the states that were stable in r²SCAN or might become so, and the hybrid hasn't tested any other charge. The valence-band top is the perfect cell's highest level, moved by r²SCAN's step from its k-point to the true top, and the gap of 5.9 eV is DD-RSH-CAM's by our DFT code. These values leave out spin–orbit coupling, which narrows the ground state's gap by 0.02 eV. DD-RSH-CAM's share of exact exchange falls from 100% at short range to 27% at long range, which is the inverse of the crystal's electronic permittivity, and is half way between at 0.4 Å.", "As the Fermi level rises through the gap, the defect's charge goes from +1 to −1. (+1/−1) lies 3.66 eV above the valence-band top and 2.27 eV below the conduction-band bottom. It takes more than one electron at once (negative U), and there the charge 0 lies 0.14 eV higher.", "Counting from the valence-band top, the study from r²SCAN's energies, in HSE06's gap of 4.6 eV, has (+1/−1) at 2.80 eV. That puts (+1/−1) 1.79 eV below HSE06's conduction-band bottom.", "At a charge of +1, it has 2 O at 2.01 Å and 4 F at 2.02 to 2.25 Å, where Sc had 4 F at 2.02 to 2.07 Å and 2 O at 2.06 Å. At a charge of −1, it has 2 O at 2.08 to 2.28 Å and 2 F at 2.18 Å, where Sc had 4 F at 2.02 to 2.07 Å and 2 O at 2.06 Å (of which 2 F are now 2.97 Å away), and 2 F atoms have moved 1.2 to 1.3 Å away from the defect's site.", "At a charge of +1, DD-RSH-CAM leaves a force of 1.1 eV/Å, net of any in the perfect cell, on an atom, so that state might gain up to some tenths of an eV by relaxing.", "It didn't settle on every site, so a lower one may have been missed."], "on_the_method": {"known_error": "This sort of defect wasn't checked systematically, but donors' levels deeper than 0.1 eV were 0.4 eV from measured ones on average, and anion vacancies' 0.2 eV."}}, "run_times": {"this_property": ["Our DFT code, r²SCAN DFPT permittivity and Born charges with their ground state (48 atoms, 18 k-points, further k-points of its own for the field's response): 89 s on 16 vCPUs (AMD EPYC).", "Our DFT code, RPA@r²SCAN dielectric matrix at one q-point with its ground state (48 atoms, 2 k-points, 2,962 empty bands, 100 eV screening cutoff): 5.6 min on 16 vCPUs (Intel Xeon).", "Our DFT code, DD-RSH-CAM single point (48 atoms, 12 k-points): 5.6 min on 32 vCPUs (Intel Xeon).", "Our DFT code, DD-RSH-CAM's screened stand-in single point with band energies (48 atoms, 12 k-points, bands at 1 k-point): 4.8 min on 32 vCPUs (Intel Xeon).", "Our DFT code, r²SCAN single point (48 atoms, 18 k-points): 24 s on 4 vCPUs (Intel Xeon).", "Our DFT code, HSE06 single point with band energies (48 atoms, 12 k-points, bands at 1 k-point): 3.4 min on 32 vCPUs (Intel Xeon).", "Our DFT code, r²SCAN single point with band energies (48 atoms, 30 k-points, bands at 4 k-points): 24 s on 16 vCPUs (Intel Xeon).", "Our DFT code, r²SCAN DFPT Γ-point phonons, permittivity and Born charges with their ground state (48 atoms, 18 k-points, further k-points of its own for the field's response): 3.6 min on 16 vCPUs (AMD EPYC).", "pydefect, finite-size charge corrections, 20 runs: 2 to 4 s each on 4 vCPUs, summing to 58 s.", "Its runs, timed or not, include those on the perfect crystal, and the semilocal search for the defect's structures."]}}